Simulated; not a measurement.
{"material": "A free film of monoclinic (P2₁/c) HfO2 with (100) faces, 4 layers of cations thick, at its crystal's own lattice, bare", "series": ["A free film of HfO2 with faces that come from the fluorite cube's {100}, 4 layers of cations thick, at its crystal's own lattice, bare. What changes is the phase and its face.", "A free film of monoclinic (P2₁/c) HfO2 with (100) faces, at its crystal's own lattice, bare. What changes is the thickness.", "A free film of a compound in the phase monoclinic (P2₁/c) with (100) faces, 4 layers of cations thick, at its crystal's own lattice, bare. What changes is the compound."], "method": "Plane-wave PAW DFT in VASP 6.6.1, with static nuclei and a 600 eV cutoff, on a neutral periodic film of Hf8O16 with 14 Å of vacuum and a dipole correction. It was cut from the crystal's r²SCAN+rVV10 structure (indexed on a cell of 5.087, 5.183 and 5.249 Å at 90.0°, 99.3° and 90.0°), with a face of 5.183 × 5.249 Å at 90.0°. Energies are on a 2×2 k-mesh that is shifted off Γ. Levels are on a 2×2 one with Γ, which can miss a band's edge, and so are HSE06's energies, as differences from r²SCAN+rVV10's. One-shot HSE06 is HSE06's energy and levels on r²SCAN+rVV10's orbitals, without self-consistency. There is no vibrational energy, substrate or electrode. The learned potential PET-MAD, with an electrostatic term of ours, relaxed 375 arrangements of a face on 2 cuts of the crystal, with the inside held, and then 52 whole films. It also relaxed 4 starts made from the forms that like films take at another thickness or strain, in a smaller cell or in a like compound. With steps from PET-MAD, r²SCAN+rVV10 relaxed 3 structures, and this is the lowest that keeps the phase. The others ended +0.12 and +0.24 eV from it. No larger cell was searched, and no other phase unless this film or a like one fell into it. Every atom was free, with no symmetry. The other functionals' values are single points on that structure and on its crystal's. By our own marks, a film keeps its phase if at most a twentieth of its middle layers' bonds break, as few are new, and as vectors they lie within 0.42 Å of the crystal's on average. A bond that moves by over 1.2 Å counts as broken.", "known_errors": ["r²SCAN+rVV10's bare surface energies, as means over Wulff shapes, against 17 measured on oxides, nearly all by calorimetry on powders: 28% off on average (our mark is 25%), and 7 are too large in size; the changes between them are 79% off (mark 50%), and 37 of 49 go the right way. This missed our marks. The measurements disagree too: monoclinic ZrO2 has 3.45 J/m² by its heat of solution (Radha et al., 2009), and 1.93 by that of adsorbing water (Drazin and Castro, 2015).", "r²SCAN+rVV10's shifts of the outer atoms, against 18 from diffraction on TiO2, Al2O3, MgO and ZnO: 64% off on average (our mark is 40%), and 12 are too large in size; 16 of 18 have the right sign. This missed our marks.", "The crystals' ionisation energies in HSE06, one-shot or self-consistent, against 9 from photoemission on oxides and GaN: 7% off on average (our mark is 10%), and 3 are too large in size; the changes between them are 71% off (mark 50%), and 24 of 27 go the right way. This missed our marks.", "A search with twice the effort, from another seed, found a lower form, by over 0.02 J/m², in 0 of 40 bare films that keep their phase. The largest gain was 0.00 J/m², or 0% of their mean surface energy.", "The records give the forms so found, but a film with no such start may have missed as much.", "In PBEsol, Quantum ESPRESSO's energies for each area differ from VASP's by 1.1% on average, in 82 of our bare films.", "On average over the 348 of our bare HfO2 films that had both, one-shot HSE06 differs from self-consistent HSE06 by 0.3% in the energy for each area, +0.05 eV (+0.6%) in the ionisation energy and +0.13 eV (+2.5%) in the gap.", "Another code, our DFT code, with its own PAW files, puts the polar, antipolar and tetragonal crystals' r²SCAN+rVV10 energies over the monoclinic's within 2.1 meV per cation of VASP's, and within 3.5%."], "thickness_at_the_crystal's_density_nm": 1.0, "r²SCAN+rVV10_phase": "Of the 44 bonds that its middle has as cut, it has broken 0, and it has made 0 new. As vectors they lie 0.11 Å from the crystal's. The coordination there is 6.7. So it keeps its phase.", "energies": {"about": "The film's energy over that of its crystal, for the area of its two faces, so it's their mean.", "surface_energy_J_per_m2": {"r²SCAN+rVV10": 2.192, "r²SCAN": 1.959, "PBEsol": 1.809, "LDA": 2.028, "one-shot HSE06": 1.821, "HSE06": 1.816, "spread_as_percent_of_the_main_value": 17}, "the_compound's_usual_phase": "monoclinic (P2₁/c)", "the_film's_energy_over_that_phase's_crystal_meV_per_cation": {"r²SCAN+rVV10": 930.7, "r²SCAN": 831.4, "PBEsol": 767.9, "LDA": 861.0, "one-shot HSE06": 772.8, "HSE06": 771.0}}, "r²SCAN+rVV10_stress": {"about": "The film's stress beyond its crystal's, as the mean of its two faces. It's positive where a face would shrink, and x is along the cell's first axis.", "surface_stress_N_per_m": {"xx": 0.72, "yy": -0.34, "xy": 0.0}}, "levels_eV": {"the_top's_vacuum_over_the_bottom's": {"r²SCAN+rVV10": 0.0, "r²SCAN": 0.0, "PBEsol": 0.0, "LDA": 0.0, "HSE06": 0.0}, "about_the_edges": "Against the vacuum beside each face. The film's own edges are its last filled and first empty levels, wherever in the film they lie. The crystal's edges are those of the bulk, placed by the mean potential at the middle layers' cations, so they leave out surface states and confinement.", "the_film's_own_edges": {"r²SCAN+rVV10": {"top": {"ionisation_energy": 7.57, "electron_affinity": 3.37}, "bottom": {"ionisation_energy": 7.57, "electron_affinity": 3.37}, "gap": 4.2}, "one-shot HSE06": {"top": {"ionisation_energy": 8.31, "electron_affinity": 2.92}, "bottom": {"ionisation_energy": 8.31, "electron_affinity": 2.92}, "gap": 5.38}, "HSE06": {"top": {"ionisation_energy": 8.29, "electron_affinity": 3.03}, "bottom": {"ionisation_energy": 8.29, "electron_affinity": 3.03}, "gap": 5.25}}, "the_crystal's_edges": {"r²SCAN+rVV10": {"top": {"ionisation_energy": 7.94, "electron_affinity": 3.39}, "bottom": {"ionisation_energy": 7.94, "electron_affinity": 3.39}, "gap": 4.55}, "one-shot HSE06": {"top": {"ionisation_energy": 8.68, "electron_affinity": 2.92}, "bottom": {"ionisation_energy": 8.68, "electron_affinity": 2.93}, "gap": 5.76}, "HSE06": {"top": {"ionisation_energy": 8.68, "electron_affinity": 3.03}, "bottom": {"ionisation_energy": 8.69, "electron_affinity": 3.03}, "gap": 5.66}}}, "r²SCAN+rVV10_structure": {"about": "Coordinations are Hoppe's effective ones, with their weighted bond lengths. An anion's charge is Bader's, with its hydrogens'. A face's anions are those down to 1.2 Å under its outer layer of cations.", "space_group_within_0.05_A": "P2_1/c", "its_cut_leaves_two_like_faces": true, "the_crystal": {"coordination": 6.8, "bond_A": 2.125, "bader_charge_e": 2.65, "anions": ["4 O on 3 cations at 2.08 Å, -1.30 e", "4 O on 4 cations at 2.19 Å, -1.35 e"]}, "layers_of_cations_from_the_top": {"coordination": [5.3, 6.7, 6.7, 5.3], "bond_A": [2.073, 2.121, 2.121, 2.073], "bader_charge_e": [2.57, 2.64, 2.64, 2.57]}, "spacings_between_them_A": [2.185, 2.79, 2.184], "their_changes_from_the_crystal's_percent": [-2.4, 0.3, -2.4], "each_face's_anions_and_any_foreign_ones_inside": {"top": ["2 O on 2 cations at 1.97 Å, -1.22 e", "2 O on 4 cations at 2.22 Å, -1.38 e"], "bottom": ["2 O on 2 cations at 1.97 Å, -1.22 e", "2 O on 4 cations at 2.22 Å, -1.38 e"]}, "cell_A": [[5.183, 0.0, 0.0], [0.0, 5.249, 0.0], [0.0, 0.0, 23.2]], "fractional_positions": {"O": "0.8264 0.2109 0.6983; 0.6772 0.7110 0.6983; 0.2649 0.1568 0.6222; 0.2388 0.6568 0.6222; 0.7448 0.1277 0.5925; 0.7590 0.6277 0.5925; 0.1582 0.0482 0.5164; 0.3453 0.5483 0.5163; 0.6583 0.8960 0.4837; 0.8454 0.3960 0.4837; 0.2447 0.8165 0.4075; 0.2590 0.3164 0.4075; 0.7649 0.7876 0.3779; 0.7388 0.2875 0.3778; 0.3262 0.7336 0.3017; 0.1775 0.2336 0.3017", "Hf": "0.9319 0.9049 0.6543; 0.5718 0.4049 0.6543; 0.4504 0.8859 0.5601; 0.0533 0.3859 0.5601; 0.9504 0.0584 0.4399; 0.5532 0.5584 0.4399; 0.0718 0.5395 0.3457; 0.4319 0.0395 0.3457"}}, "run_times": ["a crystal's r²SCAN+rVV10 relaxation in VASP, with steps from PET-MAD (12 atoms): 473 s on 16 vCPUs (AMD EPYC).", "a search of the faces with the learned potential PET-MAD, 3 runs (24 atoms): 124 to 329 s each on 16 vCPUs (AMD EPYC, Intel Xeon).", "a film's r²SCAN+rVV10 relaxation in VASP, with steps from PET-MAD, 3 runs (24 atoms): 262 to 316 s each on 16 vCPUs (AMD EPYC).", "relaxations with the learned potential PET-MAD, 2 runs (24 atoms): 19 to 30 s each on 8 vCPUs (Intel Xeon).", "a film's single points in VASP, in r²SCAN+rVV10, r²SCAN, PBEsol and the LDA, with Bader's charges by critic2 (24 atoms): 271 s on 16 vCPUs (AMD EPYC).", "a film's one-shot HSE06 single point in VASP, after one in r²SCAN+rVV10 (24 atoms): 129 s on 16 vCPUs (AMD EPYC).", "a film's HSE06 single point in VASP, after one in r²SCAN+rVV10 (24 atoms): 1,060 s on 16 vCPUs (AMD EPYC).", "a crystal's single points in VASP, in r²SCAN+rVV10, r²SCAN, PBEsol and the LDA, with Bader's charges by critic2 (12 atoms): 158 s on 8 vCPUs (AMD EPYC).", "a crystal's one-shot HSE06 single point in VASP, after one in r²SCAN+rVV10, 2 runs (12 atoms): 101 to 135 s each on 8 vCPUs (AMD EPYC).", "a crystal's HSE06 single point in VASP, after one in r²SCAN+rVV10 (12 atoms): 631 s on 16 vCPUs (AMD EPYC).", "a crystal's single points in VASP, in r²SCAN+rVV10, r²SCAN, PBEsol and the LDA, with Bader's charges by critic2 (12 atoms): 176 s on 16 vCPUs (AMD EPYC).", "a crystal's HSE06 single point in VASP, after one in r²SCAN+rVV10 (12 atoms): 583 s on 32 vCPUs (AMD EPYC)."]}